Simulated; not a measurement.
{"material": "amorphous SiO₂/largely crystalline HfO₂ with an oxide layer of 50% Ge and 50% Nb", "family": "dipole layers between amorphous silica and largely crystalline hafnia", "design": {"dopant": "Nb", "codopant": "Ge", "share": 50}, "added_cations_1e14_per_cm2": {"Ge": 3.63, "Nb": 3.63}, "method": "Learned potentials made this structure. NEP89 quenched the two films, and PET-MAD relaxed them, and then, with every mass set to 25 u, melted the middle of the stack at 5000 K, held it at 3200 K for 4.5 ps, cooled it to 1400 K in 9 ps and then to 100 K, and relaxed it. r²SCAN at 500 eV (PAW, Γ point, dipole correction) then relaxed it for up to 12 steps, towards 0.12 eV/Å. Atoms tagged 0 stayed where the potentials put them, and those tagged 2 moved as one body. The undoped stacks' and crystalline oxides' values were calculated beforehand in the DFT code, with the same PAW files. A threshold shift is the vacuum step of a blank, which is the same stack with a layer of HfO₂, less this stack's.", "check_against_measurements": "This method missed its check: for six elements, differences between mean shifts were 0.32 V off, where 0.25 was allowed and predicting no change gives 0.44. That supports a large change's direction, and not its size. The other quantities are unchecked. No measured shift was compared for Ge. No measured shift was compared for Nb.", "limits": "There is no silicon channel, gate metal or fixed charge, and the layer was put at the interface by hand. The potentials have no explicit long-range electrostatics. PET-MAD's energies favour large dipoles more than r²SCAN's do, so it probably exaggerates differences between layers. The slab's free faces can set its gap. The melt's height is fixed by an assumed volume for each oxide, which the added thickness mostly repeats.", "note": "This is one small glass. Its step scatters from glass to glass by 0.6 to 1.2 V, depending on the layer, so only the mean of many is a prediction. A state's shares are as the DFT code divides it among the atoms, and another division would give other shares.", "zero_of_the_shifts": "The blank only adds HfO₂ to HfO₂, which should shift nothing, yet its vacuum step lies 0.26 ± 0.05 V from that of the stack with no layer, for an unknown cause. So the zero of these shifts is unsure by about that much, and those from the blank were mostly more negative than the measured ones. This layer's mean shift is negative from the blank and positive from the stack with no layer, so the calculation doesn't show which way it moves a threshold.", "threshold_shift_of_all_cells_V": {"mean": -0.135, "standard_error": 0.064, "cells": 125, "mean_from_the_stack_with_no_layer": 0.124}, "r2SCAN": {"vacuum_step_hafnia_less_silica_eV": -0.965, "slab_gap_eV": 3.329, "highest_filled_state_shares": {"O": 0.94, "Si": 0.0, "Hf": 0.05, "Ge": 0.01, "Nb": 0.0}, "lowest_empty_state_shares": {"O": 0.33, "Si": 0.01, "Hf": 0.02, "Ge": 0.02, "Nb": 0.62}, "threshold_shift_V": -0.089, "largest_force_left_eV_per_angstrom": 0.096, "dopants": {"Ge": {"effective_coordination_number": 4.4, "oxygen_bond_angstrom": 1.804, "share_of_its_oxygens_on_Si": 0.0, "share_of_its_oxygens_on_Hf": 0.75}, "Nb": {"effective_coordination_number": 4.69, "oxygen_bond_angstrom": 1.926, "share_of_its_oxygens_on_Si": 0.26, "share_of_its_oxygens_on_Hf": 0.58}}, "Si_O_Si_bridges": 45, "oxygens_on_one_Si": 6, "O_O_bonds": 0}, "structure_from_the_learned_potentials": {"cell_angstrom": [10.5, 10.5, 30.0], "elements": "O Si O O O Si Si Si Si O O Si O O Si O O Si O O O Si O O O O O Si Si Si O O O O O Si O Si O Si O O O Si Si O O O Si Si O O Si O Si O O O O O O Si O O Si O O O O O O Si Hf O O Hf O Hf O Hf O O Hf O Hf O O O O O Hf Hf Hf O O Hf O O O Hf O Hf O Hf O O O O Hf Hf Hf Hf O Hf O O O Hf O O O O O Hf O Hf O O O O Hf O O O O Hf O O O O O Hf O O O O O O Ge O Nb Nb Ge O O O Nb O O Nb O O Ge O O O O O Ge O", "tags": "00010110100001111010110111100011010001011100000110011110100001100101011122221121112222111111222122112222111122111222211221212211111221112122221111111111111111111111111111", "positions_angstrom": [[9.705, 2.914, 5.539], [5.353, 4.503, 6.95], [2.316, 9.972, 6.064], [5.61, 4.765, 13.522], [0.91, 6.389, 7.88], [9.014, 6.024, 12.185], [4.859, 2.751, 11.112], [0.956, 6.766, 6.281], [1.365, 7.088, 11.923], [6.154, 0.969, 8.146], [7.594, 1.298, 5.977], [10.492, 2.656, 8.69], [0.578, 3.699, 7.594], [7.481, 8.535, 10.368], [5.814, 3.132, 13.686], [1.488, 7.258, 10.293], [1.578, 10.299, 10.875], [9.18, 1.547, 6.316], [6.256, 3.49, 10.707], [6.654, 5.392, 6.571], [1.199, 3.385, 11.787], [1.199, 9.918, 12.453], [1.204, 1.643, 9.068], [10.052, 9.82, 12.478], [5.804, 8.336, 12.442], [5.182, 2.134, 12.546], [9.313, 4.364, 12.4], [7.882, 5.614, 7.576], [3.874, 9.891, 6.601], [2.011, 6.292, 9.066], [10.394, 6.767, 12.537], [6.301, 6.187, 10.22], [5.508, 2.968, 6.433], [5.044, 2.544, 14.988], [10.183, 0.298, 5.966], [0.75, 9.684, 6.53], [4.953, 0.424, 5.898], [7.652, 7.056, 9.845], [9.308, 1.839, 7.914], [2.318, 4.461, 11.305], [9.656, 0.195, 10.073], [3.785, 3.895, 11.396], [0.666, 5.363, 5.457], [6.073, 1.426, 6.58], [3.725, 6.947, 6.763], [9.153, 5.271, 6.732], [5.13, 4.514, 8.571], [2.083, 4.826, 9.735], [10.12, 3.245, 11.494], [10.303, 4.247, 6.273], [4.221, 5.457, 6.306], [9.852, 3.425, 9.942], [0.718, 0.125, 9.524], [7.535, 0.012, 11.871], [6.317, 4.669, 9.641], [3.804, 10.355, 8.165], [9.483, 1.874, 12.073], [2.442, 7.147, 5.827], [4.506, 8.368, 6.526], [0.769, 9.697, 8.163], [0.193, 8.203, 6.064], [6.473, 9.362, 11.329], [5.392, 10.054, 10.33], [7.91, 7.113, 8.227], [4.909, 0.551, 9.115], [1.85, 8.437, 12.644], [7.689, 4.542, 8.797], [4.321, 1.821, 9.92], [3.37, 6.848, 8.359], [1.617, 0.39, 13.66], [8.87, 6.291, 10.589], [9.113, 0.309, 11.616], [0.964, 6.618, 24.104], [0.956, 2.616, 22.536], [0.964, 5.141, 22.72], [4.462, 1.364, 24.116], [6.383, 2.506, 17.489], [0.908, 8.167, 20.171], [2.714, 5.467, 24.536], [1.199, 2.51, 20.434], [9.736, 3.618, 20.842], [9.719, 9.091, 20.898], [6.212, 4.027, 23.01], [6.214, 0.216, 24.542], [0.96, 1.361, 24.116], [7.96, 10.394, 22.722], [6.13, 1.329, 20.074], [5.204, 4.578, 16.606], [2.644, 8.992, 20.853], [9.82, 1.515, 14.746], [0.964, 4.097, 16.633], [4.45, 2.492, 20.42], [7.963, 6.617, 24.107], [4.459, 7.865, 22.529], [0.962, 10.396, 22.715], [7.089, 4.402, 17.221], [2.711, 2.658, 24.49], [7.957, 2.617, 22.53], [0.298, 4.097, 14.774], [1.29, 0.864, 15.593], [6.215, 7.907, 24.484], [7.962, 1.366, 24.114], [4.463, 10.392, 22.727], [2.712, 4.025, 23.014], [1.09, 3.892, 18.864], [4.14, 6.526, 19.664], [2.844, 1.405, 20.483], [9.708, 7.494, 18.898], [6.212, 9.279, 23.012], [9.711, 9.282, 23.0], [8.117, 8.055, 20.29], [7.806, 2.742, 20.323], [8.418, 6.165, 20.492], [4.463, 6.612, 24.111], [2.706, 7.91, 24.481], [9.705, 2.661, 24.492], [7.958, 7.867, 22.522], [2.828, 5.165, 19.19], [1.45, 8.264, 18.246], [9.713, 5.472, 24.534], [4.462, 5.141, 22.721], [0.034, 10.358, 16.896], [9.713, 7.912, 24.471], [4.438, 8.314, 20.314], [4.459, 2.613, 22.531], [2.711, 9.278, 23.006], [3.981, 3.491, 18.688], [4.048, 7.845, 16.948], [1.173, 6.172, 20.083], [6.284, 8.825, 20.896], [9.832, 5.351, 19.397], [9.714, 0.217, 24.532], [6.212, 5.466, 24.535], [7.385, 2.806, 13.726], [7.111, 6.463, 17.702], [6.392, 0.488, 18.239], [2.708, 0.215, 24.535], [8.254, 4.048, 18.832], [7.962, 5.144, 22.719], [0.964, 7.866, 22.518], [6.209, 2.658, 24.485], [9.71, 4.029, 23.015], [0.003, 2.39, 17.033], [0.289, 1.013, 19.562], [6.002, 9.67, 16.533], [3.997, 6.758, 14.476], [2.28, 5.782, 12.238], [4.703, 9.58, 18.781], [9.961, 1.038, 18.037], [2.476, 2.597, 16.186], [9.164, 3.126, 14.376], [7.332, 8.058, 16.847], [4.164, 9.636, 17.026], [8.357, 4.034, 15.822], [6.546, 7.337, 15.162], [6.201, 3.76, 20.869], [5.773, 6.725, 13.641], [2.771, 10.152, 16.117], [7.686, 6.381, 12.98], [4.406, 2.857, 16.725], [2.624, 5.402, 17.015], [7.491, 9.118, 18.499], [2.981, 6.896, 15.961], [8.325, 1.244, 18.698], [9.125, 8.052, 16.361], [1.298, 7.365, 15.716], [2.81, 3.973, 20.898], [10.354, 5.693, 17.362], [0.189, 7.538, 17.188], [4.508, 1.038, 17.443]]}, "structure_after_r2SCAN": {"cell_angstrom": [10.5, 10.5, 30.0], "elements": "O Si O O O Si Si Si Si O O Si O O Si O O Si O O O Si O O O O O Si Si Si O O O O O Si O Si O Si O O O Si Si O O O Si Si O O Si O Si O O O O O O Si O O Si O O O O O O Si Hf O O Hf O Hf O Hf O O Hf O Hf O O O O O Hf Hf Hf O O Hf O O O Hf O Hf O Hf O O O O Hf Hf Hf Hf O Hf O O O Hf O O O O O Hf O Hf O O O O Hf O O O O Hf O O O O O Hf O O O O O O Ge O Nb Nb Ge O O O Nb O O Nb O O Ge O O O O O Ge O", "tags": "00010110100001111010110111100011010001011100000110011110100001100101011122221121112222111111222122112222111122111222211221212211111221112122221111111111111111111111111111", "positions_angstrom": [[9.705, 2.914, 5.539], [5.353, 4.503, 6.95], [2.316, 9.972, 6.064], [5.841, 4.805, 13.469], [0.91, 6.389, 7.88], [9.165, 6.056, 12.141], [4.938, 2.741, 11.145], [0.956, 6.766, 6.281], [1.48, 7.129, 11.914], [6.154, 0.969, 8.146], [7.594, 1.298, 5.977], [10.492, 2.656, 8.69], [0.578, 3.699, 7.594], [7.574, 8.543, 10.364], [6.084, 3.192, 13.659], [1.531, 7.279, 10.283], [1.663, 10.32, 10.858], [9.18, 1.547, 6.316], [6.306, 3.483, 10.678], [6.654, 5.392, 6.571], [1.297, 3.37, 11.751], [1.344, 9.963, 12.458], [1.204, 1.643, 9.068], [10.197, 9.877, 12.531], [5.938, 8.376, 12.433], [5.373, 2.172, 12.569], [9.487, 4.416, 12.388], [7.882, 5.614, 7.576], [3.874, 9.891, 6.601], [2.011, 6.292, 9.066], [10.506, 6.842, 12.514], [6.358, 6.19, 10.243], [5.508, 2.968, 6.433], [5.352, 2.616, 14.989], [10.183, 0.298, 5.966], [0.75, 9.684, 6.53], [4.953, 0.424, 5.898], [7.712, 7.058, 9.85], [9.308, 1.839, 7.914], [2.406, 4.469, 11.304], [9.716, 0.182, 10.103], [3.862, 3.884, 11.435], [0.666, 5.363, 5.457], [6.073, 1.426, 6.58], [3.725, 6.947, 6.763], [9.153, 5.271, 6.732], [5.13, 4.514, 8.571], [2.136, 4.833, 9.739], [10.215, 3.256, 11.48], [10.303, 4.247, 6.273], [4.221, 5.457, 6.306], [9.874, 3.436, 9.942], [0.76, 0.119, 9.529], [7.645, 0.022, 11.881], [6.324, 4.68, 9.639], [3.804, 10.355, 8.165], [9.611, 1.891, 12.083], [2.442, 7.147, 5.827], [4.506, 8.368, 6.526], [0.769, 9.697, 8.163], [0.193, 8.203, 6.064], [6.576, 9.395, 11.31], [5.475, 10.058, 10.307], [7.91, 7.113, 8.227], [4.909, 0.551, 9.115], [1.992, 8.476, 12.621], [7.689, 4.542, 8.797], [4.351, 1.8, 9.975], [3.37, 6.848, 8.359], [1.834, 0.45, 13.629], [8.961, 6.294, 10.548], [9.223, 0.324, 11.657], [1.467, 6.881, 24.057], [1.458, 2.879, 22.489], [1.467, 5.404, 22.674], [4.965, 1.627, 24.07], [6.776, 2.7, 17.476], [1.396, 8.388, 20.118], [3.216, 5.73, 24.49], [1.673, 2.767, 20.393], [10.213, 3.897, 20.802], [10.217, 9.321, 20.844], [6.714, 4.29, 22.963], [6.717, 0.479, 24.496], [1.463, 1.624, 24.069], [8.463, 10.657, 22.675], [6.558, 1.557, 20.044], [5.595, 4.744, 16.503], [3.132, 9.216, 20.794], [10.069, 1.604, 14.806], [1.346, 4.267, 16.591], [4.92, 2.763, 20.377], [8.465, 6.88, 24.06], [4.961, 8.128, 22.482], [1.465, 10.659, 22.668], [7.45, 4.603, 17.216], [3.214, 2.921, 24.444], [8.46, 2.88, 22.484], [0.615, 4.144, 14.739], [1.662, 1.025, 15.566], [6.717, 8.17, 24.437], [8.464, 1.628, 24.068], [4.966, 10.655, 22.681], [3.215, 4.288, 22.968], [1.552, 4.093, 18.792], [4.592, 6.75, 19.61], [3.32, 1.675, 20.431], [10.157, 7.744, 18.85], [6.714, 9.542, 22.965], [10.214, 9.545, 22.954], [8.586, 8.319, 20.228], [8.285, 2.958, 20.287], [8.786, 6.411, 20.385], [4.965, 6.875, 24.065], [3.208, 8.173, 24.435], [10.207, 2.924, 24.446], [8.46, 8.13, 22.475], [3.246, 5.419, 19.128], [1.908, 8.406, 18.177], [10.216, 5.735, 24.488], [4.964, 5.404, 22.674], [0.487, 10.535, 16.937], [10.215, 8.175, 24.425], [4.921, 8.514, 20.297], [4.961, 2.876, 22.484], [3.213, 9.541, 22.96], [4.433, 3.756, 18.648], [4.435, 8.071, 16.832], [1.593, 6.385, 20.046], [6.766, 9.1, 20.844], [10.238, 5.585, 19.354], [10.216, 0.48, 24.485], [6.715, 5.728, 24.488], [7.653, 2.853, 13.734], [7.496, 6.675, 17.636], [6.805, 0.666, 18.234], [3.21, 0.478, 24.488], [8.706, 4.237, 18.782], [8.464, 5.407, 22.672], [1.467, 8.129, 22.471], [6.712, 2.921, 24.439], [10.213, 4.292, 22.969], [0.362, 2.584, 17.024], [0.718, 1.274, 19.566], [6.406, 9.876, 16.467], [4.243, 6.832, 14.437], [2.364, 5.801, 12.218], [5.157, 9.719, 18.721], [10.383, 1.236, 18.047], [2.843, 2.778, 16.181], [9.443, 3.213, 14.402], [7.698, 8.256, 16.754], [4.58, 9.85, 16.972], [8.668, 4.228, 15.788], [6.815, 7.469, 15.119], [6.7, 3.999, 20.812], [6.011, 6.787, 13.636], [3.185, 10.384, 16.053], [7.87, 6.445, 12.953], [4.792, 3.032, 16.718], [3.001, 5.616, 16.971], [7.928, 9.315, 18.413], [3.312, 7.105, 15.93], [8.747, 1.422, 18.699], [9.499, 8.245, 16.298], [1.638, 7.575, 15.657], [3.281, 4.243, 20.848], [10.742, 5.891, 17.318], [0.568, 7.743, 17.144], [4.905, 1.213, 17.46]]}, "run_times": ["melt and quench of 2 cells with the learned potential PET-MAD, 64 runs (170 atoms): 2,487 to 5,472 s each on 4 vCPUs (AMD EPYC, Intel Xeon).", "r²SCAN relaxation, 128 runs (170 atoms): 121 to 1,749 s each on 16 vCPUs (AMD EPYC, Intel Xeon).", "HSE06 single point, 4 runs (170 atoms): 461 to 986 s each on 16 vCPUs (AMD EPYC, Intel Xeon)."]}